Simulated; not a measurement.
{"property": "adsorption energy", "adsorbate": "InMe3", "adsorbate_name": "trimethylindium", "adsorbate_formula": "C3H9In", "surface": "bare β-Mo₂N(001)", "series": ["Adsorption of the compounds MMe3 on bare β-Mo₂N(001), changing the central atom M", "Adsorption of InMe3 on the bare (100) faces of cubic nitrides and carbides, changing the compound"], "definition": "The energy of the slab with one adsorbate, less those of the relaxed clean slab and the free adsorbate, so that a negative one means binding. It has no zero-point, thermal or spin–orbit term.", "method": "Plane-wave PAW DFT, with a dipole correction and Gaussian smearing of 0.2 eV, extrapolated to none. r²SCAN+rVV10 relaxed the slabs at a cutoff of 570 eV with a shifted 2×2 mesh, and their energies are single points with a Γ-centred 3×3 mesh. rev-vdW-DF2 and vdW-DF2 each relaxed the lowest structure and its references again, with no search of its own (so a looser form may be lower in it) and with the slab scaled to its own lattice, at 510 eV (570 for vdW-DF2). The free adsorbate is in a box, at Γ with 0.01 eV of smearing, relaxed from a conformer that the learned potential OrbMol chose. The DFT code's cutoffs are the middle of a smooth edge, and its single points have its search for lower electronic states. The slab's runs have no spin, though r²SCAN+rVV10 would lower the clean one's free energy at this smearing by 0.04 eV by making it magnetic, which is probably an artefact.", "slab": "The slab was cut from the bulk crystal, with 4 atomic layers. The lowest 2 are held at the bulk's places. The best arrangements from annealing with the learned potential PET-MAD-S were at most 0.01 eV lower in DFT. Its cell has 64 Mo and 32 N, and one adsorbate on one side, which is 0.69 per nm².", "search": "The learned potential PET-MAD with D3 and another learned potential proposed poses from 240 starts and 48 further moves. DFT took a few steps in 14 trials, and went on to relax 4. The search was for the whole molecule, and didn't look for its reactions, whose products may lie much lower. Starts were put in contact, so a barrier may lie between the gas and a structure here.", "known_errors": "Against 5 measured energies of small molecules on RuO₂, IrO₂ and TiN, r²SCAN+rVV10 failed our check. It missed them by 0.47 eV on average (41% of their mean), mostly binding too strongly. The other methods' errors in the energies were 31% in rev-vdW-DF2, 17% in vdW-DF2 and 36% in RPBE. None of those adsorbates had In. Against the RPA on its own structures, on Cu, Ru, Mo and TiN, r²SCAN+rVV10 bound molecules more strongly by 0.42 eV on average (44%, in 38 cases), and atoms and radicals by 0.45 eV (12%, in 17). rev-vdW-DF2 did so by 21% and 13%. In 70 random cases, two searches that were at least as thorough as this one differed by over 0.05 eV in five (by up to 1.2 eV, or about 50%), and in a sixth only one of them found a minimum with the molecule whole. So a lower structure is missed in a few per cent or more. In 25 cases, 1.3 to 2 times the area moved the energy by 0.02 eV on average (1%), and 0.19 at most. On ten metallic faces two more held layers moved CO's and O's energies by 0.06 eV on average (2%), and by 0.13 at most.", "notes": ["The energies here count from a higher, metastable form."], "adsorption_energy_eV": {"r²SCAN+rVV10": -2.51, "rev-vdW-DF2": null, "vdW-DF2": null}, "why_null": {"rev-vdW-DF2": "It didn't keep this form in that functional. It is split into CH3In (bonded to the surface's Mo) and 2 × CH3 (bonded to the surface's Mo). Within the adsorbate 2 In–C bonds opened.", "vdW-DF2": "It didn't keep this form in that functional. It is split into CH3In (bonded to the surface's Mo) and 2 × CH3 (bonded to the surface's Mo). Within the adsorbate 2 In–C bonds opened."}, "lower_product_from_another_start": {"about": "So in r²SCAN+rVV10 the whole adsorbate is at best metastable. The barrier to this wasn't calculated and may be high, and other products may lie lower.", "binding": "It is split into CH3In (bonded to the surface's Mo) and 2 × CH3 (bonded to the surface's Mo). Within the adsorbate 2 In–C bonds opened.", "energy_from_the_same_zero_eV": {"r²SCAN+rVV10": -2.86, "rev-vdW-DF2": -2.55, "vdW-DF2": null}, "why_null": {"vdW-DF2": "It didn't keep this form in that functional. It is split into In (bonded to the surface's Mo) and 3 × CH3 (bonded to the surface's Mo). Within the adsorbate 3 In–C bonds opened."}}, "log10_of_the_desorption_rate_per_s": {"about": "Only an estimate, which takes the binding energy for the barrier. Its prefactor of 1e16 per second is assumed, and could be off by two or three powers of ten. Each 0.1 eV of error in the energy is about another, and r²SCAN+rVV10 mostly binds too strongly, so the true rate is probably higher. A reaction may come first.", "150 °C": {"r²SCAN+rVV10": -14}, "300 °C": {"r²SCAN+rVV10": -6}}, "in_r²SCAN+rVV10": {"geometry": {"about": "A bond here is a distance within 0.4 Å of the sum of two covalent radii, or 0.3 Å with H.", "binding": "Its In is bonded to 4 Mo of the surface; 1 of its C is bonded to 1 Mo of the surface.", "bonds_to_the_surface": {"adsorbate In (which had bonds to 3 C) to surface Mo (which had 3 N among its neighbours)": {"ang": [2.84, 2.85], "bond_index_ICOBI": [0.24, 0.24]}, "adsorbate In (which had bonds to 3 C) to surface Mo (which had 2 N among its neighbours)": {"ang": [2.85, 3.08], "bond_index_ICOBI": [0.23, 0.2]}, "adsorbate C (which had bonds to 3 H and 1 In) to surface Mo (which had 2 N among its neighbours)": {"ang": [2.32], "bond_index_ICOBI": [0.51]}}, "height_of_its_lowest_In_over_the_outermost_Mo_and_N_ang": 1.82, "its_most_changed_bonds_free_and_adsorbed_ang": {"In–C": [[2.169, 2.542], [2.169, 2.209], [2.169, 2.202]], "C–H": [[1.09, 1.108], [1.092, 1.108], [1.092, 1.099], [1.089, 1.095]]}, "angles_free_and_adsorbed_deg": {"at its bonded In": [[119.3, 120.0, 120.7], [95.6, 96.4, 128.2]]}, "largest_move_in_the_slab_but_for_H_ang": {"Mo": 0.1}, "shortest_distance_to_its_periodic_images_ang": 7.26}, "parts_of_the_energy_eV": {"straining_the_slab": 0.25, "straining_the_adsorbate": 1.78, "joining_the_two_in_those_shapes": -4.54}, "rVV10's_term_within_the_whole_eV": -0.67, "bader_charges_e": {"net_on_the_adsorbate's_atoms": -0.46, "at_its_closest_bonds_before_and_after": {"surface Mo (which had 3 N among its neighbours)": [0.94, 0.95], "adsorbate C (which had bonds to 3 H and 1 In)": [-0.38, -0.45], "adsorbate In (which had bonds to 3 C)": [1.23, 0.85], "surface Mo (which had 2 N among its neighbours)": [0.62, 0.82]}}, "dipole_of_the_free_adsorbate_debye": 0.01, "work_function_clean_and_covered_eV": [3.79, 3.58], "d_band_centre_of_the_clean_site_from_the_fermi_level_eV": {"Mo": -0.35}, "structure": {"about": "In Å, from the slab's nearest atom, with z along the outward normal.", "cell_ang": [[12.014, 0.0, 0.0], [0.0, 12.014, 0.0], [0.0, 0.0, 27.0]], "adsorbate": ["In 1.58 -1.37 1.92", "C -0.07 -0.20 2.80", "H -0.65 0.50 2.16", "H 0.37 0.43 3.58", "H -0.80 -0.89 3.23", "C 2.73 -3.01 2.84", "H 2.04 -3.74 3.26", "H 3.35 -2.57 3.63", "H 3.43 -3.58 2.20", "C 3.38 0.40 2.23", "H 4.09 1.21 2.01", "H 2.62 0.86 2.88", "H 3.94 -0.34 2.80"], "nearest_atoms_of_the_slab": ["Mo 0.00 0.00 0.00", "Mo 3.04 0.08 -0.05", "Mo 2.96 -2.96 0.00", "N 4.56 -1.47 0.18", "N -1.56 -1.48 0.19", "N 1.48 -4.52 0.20", "N 1.49 1.60 0.19", "Mo 3.01 3.12 -0.05", "Mo -0.03 -2.99 -0.14", "Mo 6.08 0.05 -0.05", "Mo -3.01 0.04 -0.15", "Mo 3.00 -5.97 -0.15", "Mo 6.02 3.06 -0.15", "Mo 0.00 3.05 -0.14", "Mo 6.01 -2.96 -0.14", "Mo 1.49 -1.47 -1.80", "N 4.52 4.56 0.28", "Mo 4.52 1.56 -1.80", "N 7.52 1.56 0.28"]}}, "orbital_levels_from_the_vacuum_eV": {"about": "An empty level within 1.2 eV of the vacuum is left out.", "r²SCAN+rVV10": {"free_adsorbate": {"highest_filled": -6.04, "lowest_empty": -1.29}}}, "runs_below": "They are those on the slab with its adsorbate, and any that ran out of memory. The references' had like inputs, and are left out with their warnings. The first steps were stopped after six on purpose, which the DFT code can call a failure.", "run_times": ["relaxations with a learned potential, and not DFT (109 atoms): 32 s on one shared H100.", "search for poses with the learned potential PET-MAD-S 1.6.0 and D3 (109 atoms): 1,022 s on 16 vCPUs (AMD EPYC).", "r²SCAN+rVV10 first steps from several poses in the DFT code, 4 runs (109 atoms): 622 to 4,862 s each on 8 vCPUs (AMD EPYC, Intel Xeon).", "r²SCAN+rVV10 relaxation, 3 runs (109 atoms): 390 to 4,616 s each on 8 vCPUs (AMD EPYC, Intel Xeon).", "r²SCAN+rVV10 single point, 2 runs (109 atoms): 615 to 1,012 s each on 16 vCPUs (AMD EPYC, Intel Xeon).", "rev-vdW-DF2 relaxation, 2 runs (109 atoms): 439 to 1,094 s each on 8 vCPUs (AMD EPYC).", "rev-vdW-DF2 single point, 2 runs (109 atoms): 133 to 228 s each on 16 vCPUs (Intel Xeon).", "vdW-DF2 relaxation, 2 runs (109 atoms): 1,691 to 2,956 s each on 8 vCPUs (Intel Xeon).", "vdW-DF2 single point, 2 runs (109 atoms): 248 to 425 s each on 16 vCPUs (Intel Xeon)."]}